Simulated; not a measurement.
{"molecule": "Bi(OH)3", "what": "The cross section and rate for the ionisation of trihydroxobismuth by electrons, with its polarisability, in the gas", "formula": "H3BiO3", "ligands": {"OH": "hydroxo"}, "about": "Each species is calculated as one molecule in vacuum, in its lowest form found. Molecules are chosen to fill series, and some have never been made.", "series": ["The ions of M(OH)3, in the gas", "The ions of BiX3, in the gas", "The ions of Bi(OH)ₙ, in the gas"], "method": {"structure": "The lowest form found of the neutral, a singlet, from starts that the learned potential OrbMol-v2 proposed. It was relaxed in ωB97X-D3(BJ), in PySCF.", "cross_section": "The binary-encounter-Bethe (BEB) model of Kim and Rudd (Phys. Rev. A 50, 3954), a formula with no fitted constant, on the binding and kinetic energies of Hartree–Fock orbitals from PySCF 2.15.1. Those are in def2-TZVP. The level with the largest share (87%) of the orbital that ωB97X-D3(BJ)'s ion lacks is moved to ωB97M-V's vertical ionisation energy, as is any that lies above that, and the others keep Hartree–Fock's energies, which are often too deep. The rates depend strongly on those levels, so they're rougher than the peak. It's the total over all the ions that a collision gives, but leaves out excitation followed by autoionisation. Orbitals of like energies are listed together. Atoms beyond Ne have that basis uncontracted, and SBKJC core potentials, after Huo and Kim (Chem. Phys. Lett. 319, 576). Ionisation from those cores is left out.", "on_G₀W₀'s_levels": "The same sum, on ωB97X-D3(BJ)'s orbitals in that basis, with their binding energies from PySCF's G₀W₀ (density-fitted, by analytic continuation), and with no level moved. Each estimates a band of the photoelectron spectrum, without spin–orbit coupling, though beyond about 20 eV a real band often breaks up into satellites. Levels that DFT puts deeper than 40 eV only keep DFT's energies, and are marked so. A level's make-up is Löwdin's, in the free atoms' orbitals.", "dipole_and_polarisability": "ωB97M-V without its VV10 term, in PySCF, with all electrons in x2c-TZVPPall and diffuse functions. The polarisability is the electronic part alone, from the dipole in small static fields."}, "checks_against_measurements": ["On 13 measured peak cross sections of main-group molecules (etchants, CO2 and halides of Si, Ga, Ge and Sn), BEB on Hartree–Fock's levels is off by a mean of 1.54 Å² (20.6%), and it misses the limits that were set beforehand (20% in values, 50% in their differences, and 85% of those with the right sign). Its mean signed error is -9.8%, and its largest is 3.71 Å². Its differences between related molecules are 38% off, and 10 of the 11 that are clearly not zero have the right sign. On those 13, BEB on G₀W₀'s levels is off by 22.7%, and misses the limits too. On 7 more (alcohols, oxides of nitrogen and C2H2), which are too few to judge, the two are off by 12.5% and 20.6%, or 16.1% and 19.5% with a rough value for SiMe4.", "The rates, and the cross sections away from the peak, aren't checked.", "On 240 measured photoelectron bands up to 20 eV, of 50 small closed-shell molecules with no metal (matched in order), G₀W₀ is off by a mean of 0.24 eV (1.6%) and at most 1.0 eV, which passes the limit of 3% that was set beforehand. On 58 measured first bands of closed shells, many with heavy atoms, G₀W₀ is off by a mean of 0.15 eV (1.3%) and at most 0.5 eV, which passes the limit of 3% that was set beforehand. Radicals' aren't checked.", "On 16 measured polarisabilities (of hydrides, halides, three metallocenes and OsO4), ωB97M-V is off by a mean of 0.31 Å³ (3.6%), which passes the limit of 6% that was set beforehand, as do its trends. It had no case like this one, so this counts as unchecked."], "vertical_ionisation_energy_eV": {"ωB97M-V": 10.55, "PBE0-D3(BJ)": 10.24, "r²SCAN-D4": 9.97, "B2GP-PLYP-D3(BJ)": 10.48, "CCSD(T)": 10.57}, "Hartree–Fock_orbitals_[binding_eV,kinetic_eV,electrons]": [[11.4, 40.9, 2, "moved to the ionisation energy"], [12.9, 60.9, 4], [13.8, 50.6, 2], [14.1, 53.8, 4], [16.1, 54.8, 2], [17.7, 49.1, 4], [21.4, 28.0, 2], [35.0, 73.1, 4], [35.9, 67.0, 2], [559.0, 794.5, 6]], "BEB_cross_section_Å²": {"12 eV": 0.147, "15 eV": 0.789, "20 eV": 2.55, "30 eV": 5.41, "50 eV": 8.04, "70 eV": 8.86, "100 eV": 8.93, "200 eV": 7.47, "500 eV": 4.57, "1000 eV": 2.82}, "its_peak": {"eV": 86, "Å²": 8.99}, "BEB_rate_coefficient_for_Maxwellian_electrons_m³_per_s": {"kT = 2 eV": {"value": 1.2e-16, "with_the_methods'_highest_and_lowest_ionisation_energies": [1.2e-16, 1.5e-16]}, "kT = 3 eV": {"value": 1.2e-15, "with_the_methods'_highest_and_lowest_ionisation_energies": [1.2e-15, 1.3e-15]}, "kT = 5 eV": {"value": 9e-15, "with_the_methods'_highest_and_lowest_ionisation_energies": [8.9e-15, 9.7e-15]}, "kT = 10 eV": {"value": 5.3e-14, "with_the_methods'_highest_and_lowest_ionisation_energies": [5.3e-14, 5.5e-14]}}, "on_G₀W₀'s_levels": {"G₀W₀_levels_[binding_eV,kinetic_eV,electrons,make-up]": [[10.7, 53.2, 2, "76% O 2p"], [11.3, 62.4, 4, "99% O 2p"], [12.4, 42.9, 2, "65% O 2p, 25% Bi 6p"], [12.5, 54.4, 4, "89% O 2p"], [14.5, 57.0, 2, "72% O 2p"], [16.2, 49.9, 4, "71% O 2p"], [19.8, 26.8, 2, "55% Bi 6s, 35% O 2p"], [29.9, 73.7, 4, "76% O 2s"], [30.7, 65.3, 2, "69% O 2s"], [522.5, 793.9, 6, "100% O 1s", "DFT's"]], "BEB_cross_section_Å²": {"12 eV": 0.205, "15 eV": 1.34, "20 eV": 3.5, "30 eV": 6.67, "50 eV": 9.55, "70 eV": 10.4, "100 eV": 10.3, "200 eV": 8.53, "500 eV": 5.17, "1000 eV": 3.17}, "its_peak": {"eV": 82, "Å²": 10.4}, "BEB_rate_coefficient_for_Maxwellian_electrons_m³_per_s": {"kT = 2 eV": 1.8e-16, "kT = 3 eV": 1.7e-15, "kT = 5 eV": 1.2e-14, "kT = 10 eV": 6.7e-14}, "agreement": "Its first level, at 10.65 eV, is 1% above ωB97M-V's vertical ionisation energy. Its peak is 16% above that on Hartree–Fock's levels, and its rate at kT = 3 eV is 48% above theirs."}, "in_ωB97M-V": {"dipole_moment_D": 1.08, "mean_polarisability_Å³": 8.19}, "atoms_in_ωB97X-D3(BJ)_Å": "Bi 0.000 0.000 0.000; O 1.247 -1.310 0.963; H 2.011 -1.511 0.411; O 0.835 1.675 0.835; H 1.570 1.431 1.409; O 1.128 0.082 -1.709; H 1.742 0.823 -1.666", "run_times": ["ωB97X-D3(BJ) relaxations of a neutral species, with its vibrations, and its single points in four functionals and with spin–orbit coupling, and its ions at that structure, its Hartree–Fock orbitals and its dipole in small fields, in PySCF (7 atoms): 524 s on 4 vCPUs (AMD EPYC).", "ωB97X-D3(BJ) single points of a neutral and its cation, with the neutral's Hartree–Fock orbitals and G0W0 levels, in PySCF (7 atoms): 34 s on 4 vCPUs (AMD EPYC)."]}